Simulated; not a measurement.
{"material": "amorphous B₆₀C₄₀ at 1.971 g/cm³", "family": "covalent amorphous films", "design": {"base": "C", "second": "B", "second_percent": 60, "third": null, "third_percent": 0, "fourth": null, "fourth_percent": 0, "packing": 70}, "nominal_atomic_percent": {"B": 60.0, "C": 40.0}, "method": "One cell of this glass, which learned potentials quenched from the melt and DFT then relaxed. One cell's values scatter about the glass's. Springs hindered gas molecules from forming while it was hot, and where there is Si they also hinder any O from bonding to C or H. The density is an input. So fast a quench leaves far more dangling bonds than a real film has, and the composition may really crystallise or unmix. VASP then calculated the cells in r²SCAN+rVV10 at one k-point, without spin. A cell counts as relaxed if no force is over 0.15 eV/Å. A learned potential proposes how the ions follow a strain or a field, and directions in which it slides are pinned. That can leave one cell's modulus a fifth too high. The moduli are Voigt's averages, an upper bound. Neighbours are counted within 0.4 Å of the sum of their covalent radii but not across four-membered rings, and their means are over the atoms other than hydrogen. The mean bond length averages each kind of bond's median, and leaves out bonds to hydrogen. The formation energy is from the elements' crystals and molecules, whose runs had their own cutoff and k-meshes, with no correction. The electrons' responses are plain r²SCAN's. The spectrum is of independent electrons on a finer mesh, with the empty bands raised by HSE06's shift. The index is at 633 nm, from ε∞ in a finite field, with that spectrum's dispersion. A defect's absorption can pull a cell's index below √ε∞.", "check_against_measurements": {"summary": "Against measurements on deposited films, at their measured densities, this method's mean error, and its root-mean-square error in a change, were: Young's modulus 15% high and 31% (9 cases, and 4 with no value); index 31% high and 76% (10 cases, and 7 with no value); dielectric constant κ 4% low and 23% (13 cases, and 1 with no value). Over amorphous materials of all sorts, they were 1% high and 2% for 50 bond lengths, and 1% high and 13% for 53 coordination numbers. The index did no better than predicting no change. No formation energy or thermal conductivity was compared.", "properties": {"Young's modulus": {"bar": "missed, with an error in a change of 31%, against a bar of 22% and 143% for predicting no change", "least_change_taken_as_resolved": "37%"}, "dielectric constant κ": {"bar": "missed, with an error in a change of 23%, against a bar of 15% and 40% for predicting no change", "least_change_taken_as_resolved": "27%"}, "mean bond length": {"bar": "missed, with an error in a change of 2.7% among films, against a bar of 2% and 22% for predicting no change", "least_change_taken_as_resolved": "4%"}, "mean coordination number": {"bar": "missed, with an error in a change of 13% (15% among films), against a bar of 10% and 69% for predicting no change", "least_change_taken_as_resolved": "17%"}}, "failed": {"refractive index": "an error in a change of 76%, against a bar of 3.5% and 18% for predicting no change"}}, "doubts": ["Its gap in r²SCAN is under 0.25 eV on the spectrum's finer mesh, and defect levels often inflate such a cell's ε∞, which here is 11.0."], "atoms_in_the_cell": {"B": 60, "C": 40}, "density_g_per_cm3": 1.971, "youngs_modulus_gpa": 230.469, "mean_coordination": 4.06, "mean_bond_length_angstrom": 1.664, "formation_energy_ev_per_atom": 0.337, "pressure_gpa": -8.102, "refractive_index": 2.595, "bulk_modulus_gpa": 136.959, "shear_modulus_gpa": 94.49, "electronic_dielectric_constant": 11.046, "hse06_gap_between_levels_at_gamma_ev": 0.648, "failures": ["It gave no ions' response. The learned potential, which proposes the ions' moves, kept sliding into other minima."], "structure_from_the_learned_potential": {"cubic_cell_side_angstrom": 9.835, "positions_angstrom": {"B": [[1.833, 5.994, 3.831], [0.016, 7.881, 3.177], [6.688, 2.923, 4.751], [0.603, 0.107, 1.564], [6.693, 5.453, 0.396], [5.271, 8.275, 4.427], [0.256, 7.907, 0.686], [1.216, 3.609, 5.457], [7.526, 7.582, 5.66], [0.674, 8.782, 8.815], [8.079, 4.973, 6.353], [2.454, 9.061, 1.772], [4.478, 1.195, 4.624], [3.265, 3.622, 0.646], [6.864, 7.215, 9.829], [4.479, 3.705, 3.27], [5.609, 9.712, 0.445], [3.11, 8.022, 0.244], [5.9, 3.984, 6.83], [5.814, 4.283, 9.363], [1.826, 2.54, 6.733], [4.147, 1.211, 7.721], [8.725, 1.868, 0.901], [2.061, 3.465, 8.19], [6.223, 9.346, 3.183], [2.09, 4.519, 2.22], [7.086, 0.362, 5.279], [5.425, 2.068, 8.508], [2.852, 0.118, 7.012], [4.933, 5.866, 0.157], [8.607, 7.121, 1.314], [9.092, 7.021, 7.482], [3.803, 4.709, 5.235], [2.492, 7.575, 4.666], [8.233, 6.382, 9.563], [0.179, 3.328, 3.266], [1.651, 0.4, 8.438], [3.728, 6.404, 3.226], [9.001, 4.352, 1.228], [3.524, 2.871, 7.23], [0.111, 6.445, 5.552], [1.901, 7.316, 1.391], [1.135, 5.238, 6.162], [1.826, 5.148, 7.794], [2.042, 1.427, 0.002], [0.676, 3.93, 7.175], [0.621, 3.257, 0.565], [3.52, 4.531, 8.028], [2.868, 1.719, 2.373], [0.017, 0.814, 6.266], [2.449, 8.547, 8.543], [7.014, 7.743, 3.554], [2.702, 5.856, 6.436], [1.486, 7.295, 9.475], [5.959, 5.548, 4.712], [8.039, 3.463, 8.602], [5.318, 1.195, 3.047], [7.931, 9.525, 2.126], [3.295, 0.32, 8.993], [3.483, 1.527, 6.107]], "C": [[4.539, 7.407, 0.165], [0.909, 8.46, 2.04], [8.928, 4.416, 7.666], [6.324, 7.108, 4.773], [9.123, 1.881, 5.287], [9.353, 5.78, 8.502], [0.101, 2.908, 4.632], [5.68, 0.013, 4.658], [8.258, 8.03, 2.67], [5.421, 2.567, 3.853], [3.375, 9.168, 3.021], [5.698, 8.173, 0.14], [4.621, 5.2, 3.93], [1.448, 1.021, 6.908], [3.865, 7.978, 3.712], [8.823, 3.129, 0.177], [2.441, 6.049, 2.33], [6.04, 0.252, 1.911], [4.811, 0.87, 9.224], [1.981, 3.008, 9.683], [8.964, 0.644, 1.598], [6.799, 4.405, 5.567], [2.845, 7.383, 6.166], [0.543, 3.966, 1.99], [9.519, 8.475, 7.673], [9.045, 9.374, 6.686], [8.501, 6.492, 6.142], [2.025, 0.791, 1.375], [8.077, 5.585, 1.157], [2.241, 4.925, 5.021], [4.347, 4.2, 6.651], [3.247, 3.329, 2.246], [7.74, 1.778, 5.095], [0.921, 6.036, 8.694], [7.901, 9.056, 5.918], [3.657, 0.729, 3.304], [2.91, 8.393, 7.053], [4.236, 4.552, 9.505], [6.426, 3.239, 8.235], [0.818, 7.146, 4.327]]}}, "structure_relaxed_by_dft": {"cubic_cell_side_angstrom": 9.835, "positions_angstrom": {"B": [[1.741, 5.992, 3.83], [0.103, 7.936, 3.179], [6.685, 2.944, 4.801], [0.662, 9.806, 1.287], [6.697, 5.573, 0.196], [5.24, 8.268, 4.492], [0.312, 8.074, 0.62], [1.191, 3.607, 5.44], [7.539, 7.604, 5.656], [0.701, 8.797, 8.857], [8.089, 5.006, 6.392], [2.527, 9.012, 1.728], [4.438, 1.197, 4.622], [3.203, 3.621, 0.587], [7.017, 7.267, 0.227], [4.489, 3.694, 3.265], [5.687, 9.693, 0.565], [3.16, 8.01, 0.25], [5.864, 3.96, 6.788], [5.673, 4.343, 9.261], [1.806, 2.53, 6.683], [3.979, 1.188, 7.952], [8.804, 1.847, 0.881], [2.006, 3.446, 8.138], [6.315, 9.385, 3.345], [2.102, 4.457, 2.19], [7.08, 0.353, 5.298], [5.296, 2.105, 8.657], [2.824, 0.09, 6.848], [4.799, 5.859, 0.049], [8.584, 7.571, 1.126], [9.109, 7.051, 7.501], [3.767, 4.665, 5.187], [2.538, 7.642, 4.743], [8.324, 6.271, 9.71], [0.107, 3.3, 3.257], [1.726, 0.422, 8.378], [3.744, 6.367, 3.199], [8.934, 4.215, 1.282], [3.524, 2.863, 7.224], [0.119, 6.462, 5.57], [1.893, 7.274, 1.394], [1.087, 5.226, 6.141], [1.793, 5.126, 7.768], [1.833, 1.46, 9.675], [0.631, 3.927, 7.153], [0.597, 3.258, 0.561], [3.463, 4.564, 7.914], [2.991, 1.683, 2.226], [0.004, 0.796, 6.238], [2.468, 8.548, 8.58], [7.125, 7.909, 3.602], [2.65, 5.866, 6.492], [1.533, 7.306, 9.464], [5.975, 5.577, 4.721], [8.022, 3.467, 8.599], [5.419, 1.161, 3.114], [7.97, 9.62, 2.072], [3.198, 0.192, 9.555], [3.363, 1.513, 6.074]], "C": [[4.59, 7.373, 0.21], [1.015, 8.469, 2.051], [8.913, 4.415, 7.675], [6.319, 7.135, 4.763], [9.107, 1.855, 5.285], [9.383, 5.769, 8.563], [0.051, 2.902, 4.61], [5.625, 0.043, 4.699], [8.378, 7.995, 2.645], [5.429, 2.582, 3.881], [3.418, 9.167, 2.967], [5.756, 8.156, 0.278], [4.621, 5.206, 3.919], [1.483, 0.99, 6.792], [3.832, 7.97, 3.77], [8.803, 3.092, 0.13], [2.401, 6.005, 2.354], [6.298, 0.273, 1.973], [4.798, 0.844, 9.357], [1.925, 3.045, 9.638], [9.104, 0.639, 1.555], [6.807, 4.452, 5.614], [2.858, 7.374, 6.226], [0.532, 3.884, 1.974], [9.479, 8.505, 7.737], [9.021, 9.389, 6.733], [8.495, 6.521, 6.165], [2.253, 0.742, 1.131], [7.88, 5.246, 1.009], [2.222, 4.954, 5.015], [4.332, 4.109, 6.579], [3.272, 3.308, 2.189], [7.713, 1.805, 5.135], [0.951, 6.048, 8.689], [7.864, 9.064, 5.947], [3.71, 0.722, 3.223], [2.93, 8.415, 7.096], [4.127, 4.561, 9.47], [6.374, 3.27, 8.305], [0.842, 7.197, 4.364]]}}, "run_times": ["melt and quenches on learned NEPs in LAMMPS, and an anneal on PET-MAD-S 1.6, 6 runs (100 atoms): 4,677 to 4,810 s each on 4 vCPUs (AMD EPYC).", "r²SCAN+rVV10 relaxation in VASP, 6 runs (100 atoms): 557 to 1,875 s each on 16 vCPUs (AMD EPYC, Intel Xeon).", "r²SCAN response to a field in VASP, 3 runs (100 atoms): 1,142 to 1,628 s each on 16 vCPUs (AMD EPYC).", "r²SCAN response to a field in VASP (again, by damped steps, as the Born charges had missed their sum rule), 2 runs (100 atoms): 2,338 to 3,747 s each on 16 vCPUs (AMD EPYC, Intel Xeon).", "r²SCAN+rVV10 force constants in VASP, 2 runs (100 atoms): 588 to 679 s each on 16 vCPUs (AMD EPYC).", "r²SCAN+rVV10 elastic constants in VASP, 6 runs (100 atoms): 584 to 1,113 s each on 16 vCPUs (AMD EPYC, Intel Xeon).", "HSE06 levels in VASP, 4 runs (100 atoms): 42 to 68 s each on 16 vCPUs (AMD EPYC, Intel Xeon).", "r²SCAN optical spectrum in VASP, 4 runs (100 atoms): 148 to 255 s each on 16 vCPUs (AMD EPYC, Intel Xeon).", "r²SCAN response to a field in VASP, with no result: 42 s on 16 vCPUs (AMD EPYC).", "r²SCAN+rVV10 force constants in VASP, with no result: 513 s on 16 vCPUs (AMD EPYC)."]}